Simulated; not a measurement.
{"formula": "Ba3GaSn2O9", "space_group": "P-3m1", "property": "band gap", "method": {"name": "HSE06, without phonons or spin–orbit coupling", "program": "dft", "known_error": "In our tests HSE06 and r²SCAN disagreed on which magnets are half-metals, as on Co₂MnSi and Co₂FeSi, and we have no test of one spin's gap against measurement."}, "notes": ["HSE06 exaggerates a metal's splitting of the spins, and can make a half-metal of one that really has no such gap, or no moments.", "The calculation keeps the crystal's symmetry, so it could miss a gap that needs orbitals or charges to order, or atoms to pair.", "The remaining notes are on the crystal's structure and ground state.", "r²SCAN can give a metal moments that are too large, or that the real one lacks, and can choose the wrong order."], "caution": "The crystal's structure or ground state is in some doubt; see the notes after the results.", "values": {"band_gap_eV": 0.0, "gap_of_one_spin_eV": 3.22, "sizes_of_the_largest_moments_within_atomic_spheres_μB": {"O": 0.15}}, "structure": {"cell": {"a": 5.784, "c": 7.102}, "sites": [["Ba", "1a", 0, 0, 0], ["Ba", "2d", "1/3", "2/3", 0.3375], ["Ga", "1b", 0, 0, 0.5], ["Sn", "2d", "1/3", "2/3", 0.8294], ["O", "3e", 0.5, 0, 0], ["O", "6i", 0.1639, 0.8361, 0.6633]], "relaxed_in": "r²SCAN", "starting_structure": "a calculated one from the Alexandria database"}, "ground_state": {"method": "r²SCAN", "program": "dft", "energy_above_hull_meV_per_atom": 78, "band_gap_eV": 0.0, "band_gap_with_spin_orbit_eV": 0.0, "magnetic_order": "ferromagnetic", "kind_of_order_is_decided_in_this_method": false}, "notes_on_the_results": {"notes": ["It is a half-metal in HSE06: the majority spin has a gap of 3.22 eV, with the Fermi level about 0.4 eV above the gap's lower edge.", "In r²SCAN it is a half-metal too.", "The remaining notes are on the crystal's structure and ground state.", "The magnetic order is undecided, since a rougher run with opposed spins, which are slight within the atomic spheres, ended near or below parallel spins and wasn't followed up.", "The ground state's Fermi level lies about 0.2 eV below a gap of about 1.9 eV, with 1 hole between them for every 15 atoms. The crystal's carriers and moments are those of holes in its anions' p bands. A functional without exact exchange spreads such holes too far, and so can a hybrid on the same symmetric structure. A real crystal would probably trap them, on single anions or in bonds between two, and not be a magnetic metal."]}, "run_times": {"this_property": ["HSE06 single point with band energies (15 atoms, 100 k-points, bands at 6 k-points, spin-polarised): 73 s on 16 vCPUs (AMD EPYC)."]}}